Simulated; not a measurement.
{"material": "amorphous W₅₈Al₂₁Zr₂₁", "family": "amorphous metals", "design": {"base": "W", "second": "Zr", "second_percent": 21, "third": "Al", "third_percent": 21, "fourth": null, "fourth_percent": 0}, "nominal_atomic_percent": {"Al": 21.0, "W": 58.0, "Zr": 21.0}, "method": "One cell of this glass, which learned potentials quenched from the melt and DFT then relaxed. One cell's values scatter about the glass's. So fast a quench leaves more disorder than a real glass has, and the composition may really crystallise or unmix. VASP then calculated the cells in r²SCAN at one k-point, without spin. A cell counts as relaxed if no force is over 0.15 eV/Å. For the moduli, our DFT code relaxed the atoms of this cell further, to a tolerance of 0.01 eV/Å, in r²SCAN at one k-point, at VASP's volume and with spin treated as in VASP. No atom moved by more than 0.05 Å. Our DFT code then relaxed the atoms again under each of six strains, at ±1%. A cell gives no moduli if an atom then moves by over 0.15 Å. One k-point is coarse for a metal, so a finer mesh could move the moduli either way. The moduli are Voigt's averages, an upper bound. Neighbours are counted within the mean of their solid-angle shells, and their means are over the atoms. The mean bond length averages each kind of bond's median. The formation energy is from the elements' crystals and molecules, whose runs had their own cutoff and k-meshes, with no correction.", "check_against_measurements": {"summary": "Against measurements on amorphous metals, this method's mean error, and its root-mean-square error in a change, were: density 3% high and 9% (31 cases); Young's modulus 9% low and 17% (58 cases, and 2 with no value). Over amorphous materials of all sorts, they were 1% high and 2% for 50 bond lengths, and 1% high and 13% for 53 coordination numbers. No formation energy or thermal conductivity was compared. Magnetisations were compared almost only for alloys rich in Fe, Co and Ni. The spins start parallel, so a dilute alloy can keep a moment here and really be no ferromagnet, as Co₄₅Y₅₅ did, with 0.12 T. Moduli for which DFT relaxed the atoms under strain, as here, weren't compared with measurements. In those that were, a learned potential proposed how the atoms shift, which relaxes them less fully, and so gives stiffer values. So this record's method is probably further below measured moduli, on average, than that comparison shows.", "properties": {"density": {"bar": "missed, with an error in a change of 9%, against a bar of 5.5% and 80% for predicting no change", "least_change_taken_as_resolved": "10%"}, "Young's modulus": {"bar": "unchecked", "least_change_taken_as_resolved": "22%"}}}, "atoms_in_the_cell": {"Al": 22, "W": 60, "Zr": 22}, "density_g_per_cm3": 12.415, "youngs_modulus_gpa": 141.69, "mean_coordination": 12.5, "mean_bond_length_angstrom": 2.924, "formation_energy_ev_per_atom": 0.142, "bulk_modulus_gpa": 178.638, "shear_modulus_gpa": 51.795, "failures": [], "structure_from_the_learned_potential": {"cubic_cell_side_angstrom": 12.224, "positions_angstrom": {"Al": [[11.158, 8.302, 7.639], [4.033, 1.389, 1.931], [0.252, 3.362, 10.073], [10.027, 9.96, 3.717], [6.67, 9.01, 0.748], [9.293, 8.734, 1.253], [6.37, 7.531, 4.566], [7.848, 1.162, 11.766], [4.82, 7.247, 0.684], [8.868, 11.605, 8.88], [0.764, 10.758, 3.212], [1.387, 6.945, 4.368], [10.317, 0.692, 12.219], [0.284, 2.555, 5.561], [2.628, 3.85, 2.665], [6.546, 5.187, 8.469], [10.443, 7.635, 10.37], [2.959, 0.162, 12.004], [4.487, 11.407, 9.91], [10.441, 1.508, 6.774], [7.305, 6.06, 1.467], [11.964, 8.226, 0.299]], "W": [[3.063, 5.405, 0.216], [3.909, 7.426, 5.54], [5.103, 4.031, 1.313], [10.204, 6.211, 0.657], [7.898, 1.097, 7.175], [0.168, 5.752, 11.521], [4.763, 9.161, 2.858], [3.992, 9.686, 11.952], [2.344, 7.81, 11.582], [3.168, 11.07, 2.088], [1.454, 7.198, 7.006], [2.16, 5.956, 9.615], [0.612, 5.64, 1.967], [0.296, 0.685, 1.489], [11.184, 3.442, 0.389], [11.434, 3.724, 7.654], [7.287, 9.608, 3.268], [1.024, 11.898, 5.672], [2.534, 9.548, 5.175], [7.845, 1.508, 4.277], [9.189, 6.497, 8.062], [1.209, 10.387, 0.252], [12.165, 9.035, 5.223], [5.626, 0.504, 6.149], [1.93, 10.835, 9.947], [3.911, 5.839, 7.781], [6.986, 3.253, 6.078], [6.178, 5.072, 11.397], [8.146, 3.722, 0.4], [6.681, 10.582, 7.768], [2.741, 1.65, 6.382], [1.89, 3.805, 7.888], [7.316, 4.185, 3.43], [9.529, 2.306, 2.164], [0.474, 0.76, 11.118], [8.76, 7.198, 3.354], [11.885, 5.957, 8.713], [5.472, 5.306, 5.775], [11.117, 10.716, 1.218], [8.192, 5.701, 5.57], [6.108, 9.372, 10.278], [5.902, 11.995, 3.403], [3.362, 11.581, 7.395], [12.137, 3.269, 2.967], [5.314, 9.913, 5.571], [6.696, 1.938, 1.885], [1.776, 1.456, 3.641], [8.013, 11.277, 5.178], [6.6, 0.608, 9.358], [7.287, 3.013, 9.733], [9.892, 4.853, 2.853], [0.96, 10.059, 7.561], [11.292, 7.726, 2.965], [8.697, 9.04, 8.739], [9.792, 3.307, 4.96], [4.04, 4.233, 10.175], [3.58, 11.955, 4.486], [4.824, 7.051, 10.199], [8.943, 3.832, 7.634], [0.72, 8.332, 9.712]], "Zr": [[8.867, 8.527, 5.867], [2.449, 4.554, 5.374], [0.477, 0.807, 8.252], [4.856, 2.68, 4.309], [4.882, 2.801, 7.796], [11.245, 10.589, 10.106], [8.568, 11.794, 2.048], [3.587, 8.88, 8.36], [9.721, 4.77, 10.364], [9.942, 1.746, 9.643], [5.75, 11.609, 0.493], [10.908, 0.551, 4.066], [5.209, 2.138, 11.51], [6.334, 7.727, 7.534], [2.181, 8.29, 2.152], [8.514, 10.531, 11.35], [4.36, 5.949, 3.146], [11.203, 5.872, 5.522], [1.871, 2.939, 0.207], [10.458, 10.934, 6.773], [2.865, 1.59, 9.583], [7.766, 7.227, 10.877]]}}, "structure_relaxed_by_dft": {"cubic_cell_side_angstrom": 12.216, "positions_angstrom": {"Al": [[11.07, 8.152, 7.633], [4.01, 1.386, 1.925], [0.179, 3.251, 10.1], [10.01, 9.934, 3.788], [6.621, 9.138, 0.625], [9.195, 8.676, 1.313], [6.466, 7.412, 4.458], [8.065, 1.617, 11.917], [4.7, 7.33, 0.717], [8.722, 11.327, 8.574], [0.751, 10.594, 3.15], [1.429, 6.865, 4.31], [10.4, 0.675, 0.14], [0.209, 2.412, 5.376], [2.573, 3.801, 2.693], [6.517, 5.23, 8.581], [10.446, 7.397, 10.337], [2.977, 0.187, 11.921], [4.511, 11.497, 9.83], [10.198, 1.356, 6.583], [7.207, 6.602, 1.766], [11.958, 8.218, 0.107]], "W": [[2.942, 5.443, 0.24], [3.959, 7.406, 5.54], [4.954, 4.019, 1.336], [10.174, 6.206, 0.665], [7.711, 1.106, 7.34], [0.096, 5.686, 11.468], [4.829, 9.115, 2.808], [4.042, 9.769, 11.899], [2.429, 7.931, 11.387], [3.172, 11.023, 1.987], [1.425, 7.131, 7.014], [2.177, 5.987, 9.686], [0.589, 5.534, 1.895], [0.507, 0.532, 1.381], [11.152, 3.337, 0.385], [11.678, 3.39, 7.591], [7.295, 9.626, 3.25], [1.071, 11.778, 5.549], [2.506, 9.484, 5.126], [7.848, 1.599, 4.36], [9.092, 6.428, 8.195], [1.223, 10.365, 0.138], [12.106, 8.865, 5.188], [5.522, 0.565, 6.057], [1.966, 10.836, 9.845], [3.965, 5.9, 7.808], [7.059, 3.295, 6.211], [6.092, 5.23, 11.628], [8.118, 4.161, 0.811], [6.138, 10.857, 7.704], [2.658, 1.681, 6.379], [1.978, 3.994, 8.011], [7.328, 4.405, 3.505], [9.436, 2.396, 2.241], [0.465, 0.674, 11.023], [9.068, 7.264, 3.613], [11.782, 5.689, 8.655], [5.522, 5.293, 5.787], [11.112, 10.599, 1.235], [8.281, 5.743, 5.734], [6.263, 9.488, 10.114], [5.925, 12.035, 3.381], [3.269, 11.573, 7.306], [12.101, 3.154, 2.842], [5.33, 9.876, 5.454], [6.662, 2.072, 1.981], [1.785, 1.384, 3.604], [8.032, 11.395, 5.298], [6.864, 0.501, 9.744], [7.29, 2.971, 9.547], [10.022, 4.98, 2.896], [0.938, 9.923, 7.525], [11.461, 7.847, 2.783], [8.655, 8.866, 8.949], [9.804, 3.355, 4.907], [4.039, 4.285, 10.248], [3.596, 11.892, 4.422], [4.844, 7.156, 10.248], [9.23, 3.813, 7.584], [0.666, 8.22, 9.624]], "Zr": [[8.645, 8.687, 6.023], [2.473, 4.537, 5.437], [0.44, 0.649, 8.141], [4.821, 2.682, 4.334], [4.825, 2.93, 7.776], [11.23, 10.476, 9.947], [8.561, 11.857, 2.13], [3.586, 8.889, 8.345], [9.591, 4.552, 10.468], [9.918, 1.468, 9.544], [5.858, 11.768, 0.427], [10.918, 0.472, 3.887], [5.198, 2.229, 11.501], [6.324, 7.777, 7.582], [2.158, 8.266, 2.041], [8.666, 10.7, 11.438], [4.274, 5.95, 3.168], [11.271, 5.79, 5.636], [1.885, 2.911, 0.174], [10.594, 10.832, 6.644], [2.8, 1.625, 9.508], [7.793, 7.18, 10.984]]}}, "run_times": ["tight r²SCAN relaxation in our DFT code, 6 runs (96 to 104 atoms): 22 to 65 s each on 16 vCPUs (AMD EPYC, Intel Xeon).", "r²SCAN relaxations in our DFT code at a strain of each sign, 23 runs (96 to 104 atoms): 40 to 197 s each on 16 vCPUs (AMD EPYC, Intel Xeon)."]}